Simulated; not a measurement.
{"formula": "Mg3Al2Si3O12", "space_group": "Ia-3d", "property": "the elastic constants, and the bulk, shear and Young's moduli", "method": {"name": "small strains, starting from the crystal as relaxed in vdW-DF-cx", "program": "VASP 6.6.1", "run_in": "vdW-DF-cx", "as_run": ["VASP strained the relaxed crystal, in vdW-DF-cx."], "in_general": "The cell is strained slightly along each independent direction, its atoms are relaxed, and the elastic constants are read from the stresses, in the ground state's own method and magnetic order. The moduli are Hill's means for a dense polycrystal at 0 K. They say how a perfect crystal gives at first, and nothing of when it yields or breaks. Our DFT code, VASP or ABINIT gives the forces and stresses, and our own scripts fit the constants to them. Outside our DFT code they also relax the atoms, and they correct VASP's stress for its cutoff."}, "notes": ["VASP strained the relaxed crystal, in vdW-DF-cx."], "values": {"bulk_modulus_in_GPa": 165, "shear_modulus_in_GPa": 89, "Young's_modulus_in_GPa": 227}, "structure": {"cell": {"a": 11.498}, "sites": [["Mg", "24c", 0.125, 0, 0.25], ["Al", "16a", 0, 0, 0], ["Si", "24d", 0.375, 0, 0.25], ["O", "96h", 0.0327, 0.5514, 0.3468]], "relaxed_in": "vdW-DF-cx", "starting_structure": "a measured one from the Crystallography Open Database"}, "notes_on_the_results": {"notes": ["Elastic constants in GPa (atoms relaxed under strains of about 1%): C₁₁ = 286, C₁₂ = 105, C₄₄ = 88.7.", "A polycrystal, by Hill's mean: bulk modulus 165 GPa, shear modulus 89.4 GPa, Young's modulus 227 GPa, Poisson's ratio 0.27."]}, "run_times": {"this_calculation": ["The learned potential PET-OMat, finite-difference Hessian to precondition DFT's relaxation, 3 runs (80 atoms): 15 to 37 s each on 4 vCPUs (AMD EPYC), summing to 86 s.", "VASP, vdW-DF-cx relaxation in a fixed cell for the elastic constants, 3 runs (80 atoms, 3×3×3 k-mesh): from 6.5 min (2 steps) to 25 min (3 steps) on 32 vCPUs (AMD EPYC), summing to 54 min.", "Together these used 29 vCPU-hours."]}}